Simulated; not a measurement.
{"formula": "YMg5", "space_group": "P4/mmm", "property": "magnetic ordering temperature, exchange couplings and magnons", "method": {"name": "r²SCAN linear response, with a classical Monte Carlo", "program": "The DFT code and UppASD 6.0.2"}, "notes": ["The spins are turned slightly, with all the electrons free to relax, and the energy is mapped on E = −Σ J e·e over pairs of unit vectors, so a positive J favours parallel spins.", "The Curie–Weiss temperature is much rougher than an ordering temperature, and can have the wrong sign where couplings compete.", "A coupling's neighbours are the number of such pairs that an atom of its first site has, on average."], "caution": "Some of these results are doubtful; see the notes after them.", "values": {"neel_temperature_K": 73, "mean_field_temperature_K": 157, "curie_weiss_temperature_K": 155, "model_keeps_the_order": true, "magnon_bandwidth_meV": 444, "mean_spins_with_what_they_induce_μB": {"Y": 0.49}, "chief_couplings": [{"pair": "Y–Y", "distance_Å": 3.53, "neighbours": 4, "spins": "parallel", "J_meV": 12.0}, {"pair": "Y–Y", "distance_Å": 4.99, "neighbours": 4, "spins": "parallel", "J_meV": -3.7}, {"pair": "Y–Y", "distance_Å": 7.06, "neighbours": 4, "spins": "parallel", "J_meV": 0.8}, {"pair": "Y–Y", "distance_Å": 7.89, "neighbours": 8, "spins": "parallel", "J_meV": 0.8}, {"pair": "Y–Y", "distance_Å": 14.07, "neighbours": 16, "spins": "opposed", "J_meV": 0.1}]}, "structure": {"cell": {"a": 3.528, "c": 11.647}, "sites": [["Y", "1a", 0, 0, 0], ["Mg", "1d", 0.5, 0.5, 0.5], ["Mg", "2g", 0, 0, 0.3417], ["Mg", "2h", 0.5, 0.5, 0.1887]], "relaxed_in": "r²SCAN", "starting_structure": "a calculated one from the Alexandria database"}, "ground_state": {"method": "r²SCAN", "program": "dft", "energy_above_hull_meV_per_atom": 25, "magnetic_order": "antiferromagnetic", "kind_of_order_is_decided_in_this_method": false}, "notes_on_the_results": {"notes": ["In this calculation it is a metal.", "All of one atom's couplings add up to: Y +40.7 meV. In such a sum each counts as positive where it favours this order. The model fades them out between 12 and 24 Å, and each sum is of the faded ones, though the chief couplings are given whole. In the model, parallel spins lie 0.25 meV per spin above this order, with the structure held.", "In the model this order is stable against every small turn, so no spiral, canting or other order lies lower.", "In one direction its order has next to no stiffness, since its layers or chains are hardly coupled or since couplings cancel, and a lone layer or chain of such spins never quite orders. So the Monte Carlo's figure is only an estimate: the temperature at which the order spreads across the finite sample that was simulated, or across one of its layers. Whether and where the real crystal orders would depend on its anisotropy and on quantum fluctuations, which are left out. Couplings that oppose this order cancel 35% of those that favour it. The Monte Carlo's figure is sensitive to errors in that share.", "The magnons are from linear spin-wave theory without anisotropy, and long waves travel at 5.1 km/s in the fastest direction. The long waves' speed in the slowest direction couldn't be settled. But the long waves depend too much on distant couplings for that to be given as a value. The higher magnons would be broadened by the electrons' spin flips. The model holds these small moments at a fixed size, so its magnons may be far off.", "The response is on a k-mesh of 400 points, with a smearing of 0.1 eV.", "Moments this small change their size as they turn, which the model leaves out, so the temperatures may be wrong by a factor of two or more.", "A metal's distant couplings converge slowly. In our test on 142 metals of up to 16 atoms, by the force theorem, a k-mesh 1.5 times as fine, with the couplings faded out by 36 Å, changed the mean-field temperature by a median 1%. It changed those stiffnesses and magnon speeds that we would give as values by a median 3%, and one in ten by over 14%, and it reversed the order's stability against small turns in 9 of the metals.", "With all its spins parallel, the crystal lies 3.1 meV per spin above this order in r²SCAN, which is far more than in the model. The long magnons' speed rests on that energy, so the model's is doubtful.", "The remaining notes are on the crystal's structure and ground state.", "The magnetic order is undecided, since the lowest states are too close to rank with confidence. DFT often gives a metal weak moments that the real one lacks, so this one's may not be real."]}, "run_times": {"this_property": ["r²SCAN single point (12 atoms, 64 k-points, spin-polarised, light settings): 10 s on 4 vCPUs (Intel Xeon).", "r²SCAN single point with exchange couplings (12 atoms, 400 k-points, spin-polarised): 7.3 min on 16 vCPUs (Intel Xeon).", "UppASD, classical Heisenberg Monte Carlo temperature scan with the model's ground state and spin waves (2 spins and 380 couplings per cell, supercells of some thousands of spins): 5.3 min on 2 vCPUs (AMD EPYC).", "Together these used 2.1 vCPU-hours."]}}